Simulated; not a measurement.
{"formula": "Zn2PdO4", "space_group": "Imma", "property": "infrared spectrum", "method": {"name": "r²SCAN, from the harmonic vibrations at Γ and the Born charges", "program": "dft", "known_error": "In our tests of r²SCAN on 200 measured infrared and Raman lines of 41 crystals, half of the frequencies were within 1.6% and nine in ten within 7%, soft ones worst, but no intensity was compared with a measurement."}, "notes": ["By symmetry, the optical modes are 5Ag + 2B1g + 4B2g + 4B3g, seen in Raman spectra alone; 8B1u + 6B2u + 6B3u, seen in infrared spectra alone; and 4Au, seen in neither.", "Only a few kinds of bond are examined in naming a mode's motion, so it may also stretch others.", "The lines are at their harmonic, transverse frequencies. Stability away from Γ wasn't calculated. Intensities are areas, averaged over directions and for a mole of the formula as it's written. A relative one has the largest as 100, and is null where symmetry forbids the line. Brackets give the direction of the field that is absorbed. Only the main shares of the kinetic energy are given.", "The remaining notes are on the crystal's structure and ground state.", "The gap of an oxide of Zn, Cd, In or tetravalent Sn in r²SCAN is often half the real one."], "caution": "Some of these results are doubtful; see the notes after them.", "values": {"infrared_active_lines": 20, "strongest_line_cm-1": null}, "structure": {"cell": {"a": 5.881, "b": 6.044, "c": 8.653}, "sites": [["Zn", "4c", 0.25, 0.25, 0.25], ["Zn", "4e", 0, 0.25, 0.6475], ["Pd", "4a", 0, 0, 0], ["O", "8h", 0, 0.0176, 0.2315], ["O", "8i", 0.2284, 0.25, -0.0008]], "relaxed_in": "r²SCAN", "starting_structure": "a guess, made by putting other elements into another crystal's structure, and relaxing or resizing it with learned potentials"}, "ground_state": {"method": "r²SCAN", "program": "dft", "energy_above_hull_meV_per_atom": 19, "magnetic_order": "none"}, "notes_on_the_results": {"notes": ["In r²SCAN the gap is only 0.24 eV, under the 0.3 eV that we ask of an infrared spectrum. So the spectrum's numbers are only as calculated, and none but the number of lines counts as a value.", "The Born charges, as means over directions and each element's atoms, are 2.33 for Zn, 2.71 for Pd and −1.84 for O. A line's dipole needn't follow from the mean Born charges, since their principal values run from 1.14 to 3.43 for Zn, from 1.34 to 4.38 for Pd and from −2.69 to −0.98 for O.", "The remaining notes are on the crystal's structure and ground state.", "The crystal lies 19 meV per atom above another structure of this formula, one from Alexandria in space group P4_122."]}, "run_times": {"this_property": ["r²SCAN DFPT Γ-point phonons, permittivity and Born charges with their ground state (14 atoms, 288 k-points, further k-points of its own for the field's response): 1.8 min on 16 vCPUs (AMD EPYC)."]}}